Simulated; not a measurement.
{"formula": "UO2(O2)·4H2O", "space_group": "C2/c", "property": "electronic permittivity and Born charges", "method": {"name": "HSE06 perturbation theory, with the ions held, on the structure from r²SCAN+rVV10", "program": "dft", "known_error": "In our tests of HSE06 on 19 crystals without moments, the electronic permittivity was typically 2% from the measured one, and at worst 35% too low, but no tested crystal was molecular or hydrogen-bonded or had Pa or a heavier actinide."}, "notes": ["The indices and the reflectance, at normal incidence, hold well below the gap and above the vibrations, and the polarisability is by Clausius and Mossotti's relation. A single permittivity is a mean over directions, and the single index and the reflectance follow from the mean electronic permittivity. The principal indices are listed lowest first, and the birefringence is their spread.", "Tensors have x along a and y in the plane of a and b, and a Born tensor is that of the atom at its site's listed position, with a row for each direction of the field. An element's sites are numbered in the structure's order.", "The structure's stability wasn't tested in HSE06.", "The values leave out spin–orbit coupling.", "The remaining notes are on the crystal's structure and ground state.", "Where empty 5f levels set the gap, that in r²SCAN+rVV10 can be far narrower than a hybrid functional's, and we haven't tested it against measurement.", "With spin–orbit coupling a gap in r²SCAN+rVV10 is usually too narrow, so it needn't be nearer the real one than the gap without."], "structure": {"cell": {"a": 13.683, "b": 6.575, "c": 8.521, "beta": 123.87}, "sites": [["U", "4a", 0, 0, 0], ["O", "8f", 0.0167, 0.2564, 0.086], ["O", "8f", 0.0634, 0.1186, 0.8063], ["O", "8f", 0.1589, 0.4884, 0.955], ["O", "8f", 0.2084, 0.0621, 0.674], ["H", "8f", 0.0971, 0.4161, 0.4305], ["H", "8f", 0.1187, 0.3596, 0.8945], ["H", "8f", 0.2406, 0.4548, 0.3739], ["H", "8f", 0.2408, 0.4566, 0.1871]], "relaxed_in": "r²SCAN+rVV10", "starting_structure": "a calculated one from the Materials Project"}, "values": {"electronic_permittivity": 2.63, "refractive_index": 1.62, "principal_refractive_indices": [1.554, 1.591, 1.712], "birefringence": 0.158, "reflectance_below_the_gap": 0.056, "electronic_polarisability_Å3_per_formula_unit": 13.4, "electronic_permittivity_tensor": [[2.58, 0, -0.24], [0, 2.53, 0], [-0.24, 0, 2.77]], "born_charges_e": [{"site": "U", "mean": 4.98, "tensor": [[4.47, 0.1, -1.19], [-0.04, 4.97, 0.27], [-1.09, -0.31, 5.5]]}, {"site": "O1", "mean": -1.37, "tensor": [[-0.84, 0.39, 0.15], [0.37, -2.39, -0.54], [0.15, -0.61, -0.88]]}, {"site": "O2", "mean": -1.25, "tensor": [[-1.1, -0.26, 0.78], [-0.3, -0.83, -0.29], [0.77, -0.23, -1.83]]}, {"site": "O3", "mean": -1.24, "tensor": [[-1.18, -0.04, 0.03], [0.08, -1.3, 0], [0.1, -0.12, -1.23]]}, {"site": "O4", "mean": -1.27, "tensor": [[-1.69, -0.05, -0.22], [-0.09, -0.7, -0.07], [-0.22, -0.09, -1.44]]}, {"site": "H1", "mean": 0.62, "tensor": [[0.66, 0.39, 0.01], [0.51, 0.84, 0.13], [-0.08, 0, 0.37]]}, {"site": "H2", "mean": 0.64, "tensor": [[0.33, 0.32, 0.1], [0.23, 1.14, 0.31], [0.08, 0.42, 0.46]]}, {"site": "H3", "mean": 0.7, "tensor": [[1.32, -0.15, -0.43], [-0.07, 0.39, 0.06], [-0.25, 0.07, 0.38]]}, {"site": "H4", "mean": 0.68, "tensor": [[0.27, -0.03, 0.18], [0.02, 0.37, -0.07], [0, -0.09, 1.42]]}]}, "measured": ["Measured: refractive index 1.537 (studtite, at 589 nm, least principal value).", "Measured: refractive index 1.712 (at 589 nm, greatest principal value)."], "ground_state": {"method": "r²SCAN+rVV10", "program": "dft", "energy_above_hull_meV_per_atom": 18, "magnetic_order": "none"}, "run_times": {"this_property": ["HSE06 single point (34 atoms, 16 k-points): 54 s on 16 vCPUs (AMD EPYC).", "HSE06 DFPT permittivity and Born charges with their ground state (34 atoms, 16 k-points): 6.7 min on 16 vCPUs (AMD EPYC).", "Together these used 2.0 vCPU-hours."]}}